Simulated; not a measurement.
{"material": "amorphous Zn₇₄Sn₁₉Ga₇ oxide", "family": "amorphous oxide semiconductors", "design": {"base": "Zn", "second": "Ga", "second_percent": 7, "third": "Sn", "third_percent": 19, "fourth": null, "fourth_percent": 0}, "nominal_atomic_percent": {"Ga": 3.15, "O": 55.06, "Sn": 8.54, "Zn": 33.26}, "method": "The learned potential PET-MAD-S 1.6 cooled 6 melts of about 99 atoms (starting temperature 3200 to 3800 K) at 70 to 83 K/ps, with its pressure corrected to DFT's, to 45% of their starting temperature, and then to 300 K in a few ps. r²SCAN+rVV10 then relaxed each glass's atoms and volume at 0 K. Springs kept the hot anions from pairing. So fast a quench leaves more disorder than a real glass has, and the composition may really crystallise or unmix. VASP then calculated the cells in r²SCAN+rVV10 at one k-point, without spin. A cell counts as relaxed if no force is over 0.15 eV/Å. A learned potential proposes how the ions follow a strain or a field, and directions in which it slides are pinned. That can leave one cell's modulus a fifth too high. The moduli are Voigt's averages, an upper bound. Neighbours are counted within 1.32 times the cation's usual distance to its three nearest anions, and their means are over the cations. The mean bond length averages each kind of bond's median. The formation energy is from the elements' crystals and molecules, whose runs had their own cutoff and k-meshes, with no correction. The electrons' responses are plain r²SCAN's. ε∞ is from our DFT code, by perturbation theory on a 3×3×3 mesh, with the cells as VASP had relaxed them. The ions' part of κ is VASP's, with Born charges from a finite field at one k-point. The spectrum is VASP's, of independent electrons on a 3×3×3 mesh, with the empty bands raised by HSE06's shift. Tauc's line is fitted where α is 30,000 to 200,000 per cm, and no gap is given where it ends well below the cells' lowest transitions. The index is at 633 nm, from our DFT code's ε∞, with that spectrum's dispersion.", "check_against_measurements": {"summary": "Against measurements on dense films and bulk glasses of oxides and oxynitrides, this method's mean error, and its root-mean-square error in a change, were: density 1% low and 5% (45 cases); Young's modulus 18% low and 21% (29 cases); index 1% high and 3% (34 cases); dielectric constant κ 3% low and 37% (76 cases); Tauc gap 13% low and 23% (31 cases, and 1 with no value). Over amorphous materials of all sorts, they were 1% high and 2% for 50 bond lengths, and 1% high and 13% for 53 coordination numbers. No formation energy or thermal conductivity was compared. Those cases had ε∞ from VASP's finite field at one k-point, so the index and κ with our DFT code's ε∞ haven't been compared with measurements.", "properties": {"density": {"bar": "met", "least_change_taken_as_resolved": "12%"}, "Young's modulus": {"bar": "missed, with an error in a change of 21% (23% among films), against a bar of 11% and 64% for predicting no change", "least_change_taken_as_resolved": "26%"}, "refractive index": {"bar": "missed, with an error in a change of 4.1% among films, against a bar of 3.5% and 19% for predicting no change", "least_change_taken_as_resolved": "7%"}, "dielectric constant κ": {"bar": "missed, with an error in a change of 37% (45% among films), against a bar of 15% and 90% for predicting no change", "least_change_taken_as_resolved": "57%"}, "mean bond length": {"bar": "missed, with an error in a change of 2.7% among films, against a bar of 2% and 22% for predicting no change", "least_change_taken_as_resolved": "4%"}, "mean coordination number": {"bar": "missed, with an error in a change of 13% (15% among films), against a bar of 10% and 69% for predicting no change", "least_change_taken_as_resolved": "17%"}}}, "density_g_per_cm3": {"mean": 5.816, "standard_error": 0.049, "cells": 6}, "youngs_modulus_gpa": {"mean": 102.517, "standard_error": 3.909, "cells": 6}, "refractive_index": {"mean": 2.107, "standard_error": 0.007, "cells": 4}, "static_dielectric_constant": {"mean": 13.506, "standard_error": 0.503, "cells": 4}, "mean_coordination": {"mean": 4.479, "standard_error": 0.027, "cells": 6}, "mean_bond_length_angstrom": {"mean": 1.998, "standard_error": 0.002, "cells": 6}, "formation_energy_ev_per_atom": {"mean": -1.641, "standard_error": 0.008, "cells": 6}, "reuss_lower_bound_on_youngs_modulus_gpa": 94.57, "neighbours": {"Ga": {"O": {"number": 4.444, "median_distance_angstrom": 1.882}}, "O": {"Ga": {"number": 0.245, "median_distance_angstrom": 1.882}, "Sn": {"number": 0.887, "median_distance_angstrom": 2.064}, "Zn": {"number": 2.526, "median_distance_angstrom": 1.986}}, "Sn": {"O": {"number": 5.686, "median_distance_angstrom": 2.064}}, "Zn": {"O": {"number": 4.172, "median_distance_angstrom": 1.986}}}, "notes_on_the_results": {"remarks": ["HSE06's highest filled and lowest empty levels at Γ, which may be a defect's, lie 2.45, 2.50, 2.37, 2.35 eV apart in the cells. It puts the six levels on each side of the gap 1.25 eV further apart, on average, than r²SCAN does.", "No Tauc gap is given, since the fitted line ends below the cells' lowest transitions.", "The cells' own indices are 2.117, 2.120, 2.101, 2.089, and those cells' mean density is 5.810 g/cm³."]}, "run_times": ["r²SCAN response to a field in our DFT code, 4 runs (98 to 100 atoms): 27 to 33 s each on one H100."]}